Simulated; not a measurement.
{"formula": "NbFeRuSn", "space_group": "F-43m", "property": "orbital make-up of the electronic states", "method": {"name": "r²SCAN, with Löwdin's projections of the states", "program": "our DFT code", "known_error": "In our tests on 61 crystals, our DFT code and VASP agreed within 0.05 eV on a centre and 1 point on a share nine times in ten, but another choice of orbitals often changes a share by 10 to 60% of itself, and typically moves a centre by 0.1 eV, or by 0.3 for an early metal's d and 0.7 for a metal's p."}, "notes": ["Our DFT code projects the states on free atoms' orbitals, made orthogonal by Löwdin's method, and our own script averages over energy, so counts and shares are approximate.", "A shell's centre is the mean energy of the middle 80% of its filled states, over all its element's atoms, and its marks are the means around their 10% and 90% points. Its count includes its share of the bonds, so a formally empty shell has one too.", "Energies are from the Fermi level, and states are counted down to −12 eV, or −17 for Nb 4d, Sn 5s and Sn 5p. A shell may have gaps between its marks, so its centre is a mean and needn't be a level. Weight in a distant band can pull a mark far out, and the centre too.", "Densities of states are of both spins, and are converged to about 5%, except beside narrow peaks and in dips. Those at the Fermi level are averaged over about 0.1 eV, so beside a steep edge they take in its tail.", "The rest of the states lies in shells that aren't named, such as most elements' outer s, or in no orbital, as between the atoms. Most metals' empty p shells aren't projected on, so their neighbours' counts and shares take in part of that weight.", "These states are calculated without spin–orbit coupling, which would split Sn 5p.", "The remaining notes are on the crystal's structure and ground state.", "r²SCAN puts the magnetic metals Cr, Fe and Co too low in energy beside many of their compounds, so one that has been made can seem unstable, most of all where that element is among its competing phases.", "r²SCAN can give a metal moments that are too large, or that the real one lacks, and can choose the wrong order."], "caution": "The crystal's structure or ground state is in some doubt; see the notes after the results.", "structure": {"cell": {"a": 6.3}, "sites": [["Nb", "4a", 0, 0, 0], ["Fe", "4c", 0.25, 0.25, 0.25], ["Ru", "4d", 0.75, 0.75, 0.75], ["Sn", "4b", 0.5, 0.5, 0.5]], "relaxed_in": "r²SCAN", "starting_structure": "a calculated one from the Open Quantum Materials Database"}, "values": {"filled_shells": {"Nb 4d": {"electrons_per_atom": 4.2, "centre_eV": -2.94, "lower_mark_eV": -5.7, "upper_mark_eV": -1.0}, "Fe 3d": {"electrons_per_atom": 6.9, "centre_eV": -2.2, "lower_mark_eV": -4.0, "upper_mark_eV": -0.5}, "Ru 4d": {"electrons_per_atom": 7.5, "centre_eV": -2.74, "lower_mark_eV": -4.9, "upper_mark_eV": -0.9}, "Sn 5s": {"electrons_per_atom": 1.2, "centre_eV": -9.02, "lower_mark_eV": -10.0, "upper_mark_eV": -5.0}, "Sn 5p": {"electrons_per_atom": 2.9, "centre_eV": -4.18, "lower_mark_eV": -6.0, "upper_mark_eV": -1.5}}, "states_at_the_fermi_level_per_eV_per_atom": 0.32, "mean_states_per_eV_per_atom_in_ranges_from_the_fermi_level": {"−1.5 to 0 eV": 0.8, "−0.3 to 0 eV": 0.71, "0 to 0.3 eV": 0.31, "0 to 1.5 eV": 0.61}, "shares_at_the_fermi_level_percent": {"Fe 3d": 41, "Ru 4d": 26, "Nb 4d": 18, "Sn 5p": 8, "Sn 5s": 1, "the rest": 6}, "states_at_the_fermi_level_per_eV_per_atom_of_its_element": {"Nb 4d": 0.23, "Fe 3d": 0.53, "Ru 4d": 0.34, "Sn 5s": 0.009, "Sn 5p": 0.11}}, "ground_state": {"method": "r²SCAN", "program": "our DFT code", "energy_above_hull_meV_per_atom": 74, "magnetic_order": "antiferromagnetic"}, "notes_on_the_results": {"notes": ["Within 1.5 eV of the Fermi level the density of states, per eV and atom and averaged over about 0.1 eV, is highest (1.20) at the upper end of that range. Within 1.5 eV of the Fermi level it is lowest (0.29) at +0.10 eV.", "The remaining notes are on the crystal's structure and ground state.", "In its magnetic order, a distortion strains the crystal by up to 1.3%, which is averaged out in the structure that is given."]}, "run_times": {"this_property": ["Our DFT code, r²SCAN single point with density of states (8 atoms, 384 k-points, 2,475-point k-mesh for the density of states, spin-polarised): 58 s on 16 vCPUs (Intel Xeon)."]}}